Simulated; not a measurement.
{"formula": "SrBi2ZrO6", "space_group": "R3", "property": "Seebeck coefficient against doping and temperature", "of": {"carriers": "electrons"}, "method": {"name": "Boltzmann equation at a constant relaxation time, on r²SCAN's bands with spin–orbit coupling", "program": "The DFT code and BoltzTraP2 26.3.1", "known_error": "In our only tests with gaps over 1 eV in r²SCAN, on three oxides and TiCoSb, whose gaps reach 2.2 eV, it fell short of all 14 measured coefficients, typically by a third."}, "notes": ["BoltzTraP2 interpolated the bands from 188 k-points that symmetry leaves distinct, and misses further points near the edges by about 1 meV.", "Each mass is that of one parabolic band with as many electrons and the same conductivity or Seebeck coefficient.", "The values without an axis are for grains of all orientations side by side.", "While one sign of carrier conducts, the coefficient depends on how the relaxation time changes with energy, and not on its length. The second set of values has scattering in proportion to the density of states, which in doped crystals missed measurements by more, nearly always falling short, and sometimes had the wrong sign.", "The highest power factor is sought among the dopings of 10¹⁷ to 10²¹ per cm³ that give the coefficient the carriers' own sign, and leave the Fermi level within 0.5 eV of the gap.", "Doping only moves the Fermi level in the static crystal's bands, which is crude at 10²¹ per cm³. Phonon drag and polarons are left out, and whether the crystal can be so doped or so heated isn't calculated.", "The remaining notes are on the crystal's structure and ground state.", "With spin–orbit coupling a gap in r²SCAN is usually too narrow, so it needn't be nearer the real one than the gap without."], "caution": "The crystal's structure or ground state is in some doubt; see the notes after the results.", "structure": {"cell": {"a": 6.033, "c": 15.103}, "sites": [["Bi", "3a", 0, 0, 0], ["Bi", "3a", 0, 0, 0.4985], ["Sr", "3a", 0, 0, 0.7202], ["Zr", "3a", 0, 0, 0.2084], ["O", "9b", 0.0729, 0.4113, 0.7704], ["O", "9b", 0.0745, 0.7333, 0.264]], "relaxed_in": "r²SCAN", "starting_structure": "a guess, made by putting other elements into a known structure and scaling its cell"}, "values": {"net_doping_per_cm3": [1e+18, 1e+19, 1e+20, 1e+21], "seebeck_coefficient_microvolt_per_K": {"300 K": [-595, -397, -207, -56], "600 K": [-679, -481, -285, -104], "900 K": [-725, -526, -329, -139]}, "seebeck_coefficient_with_scattering_by_density_of_states_microvolt_per_K": {"300 K": [-535, -338, -151, 3], "600 K": [-621, -423, -227, -51], "900 K": [-676, -477, -280, -98]}, "seebeck_coefficient_by_axis_microvolt_per_K": {"a": {"300 K": [-597, -400, -209, -58], "600 K": [-682, -484, -288, -108], "900 K": [-728, -529, -332, -142]}, "c": {"300 K": [-588, -391, -201, -48], "600 K": [-670, -471, -275, -91], "900 K": [-714, -516, -318, -127]}}, "conductivity_over_relaxation_time_1e18_per_ohm_m_s": {"300 K": [0.025, 0.25, 2.4, 16], "600 K": [0.017, 0.17, 1.7, 12], "900 K": [0.012, 0.12, 1.2, 9.4]}, "conductivity_over_relaxation_time_by_axis_1e18_per_ohm_m_s": {"a": {"300 K": [0.028, 0.28, 2.7, 18], "600 K": [0.02, 0.2, 1.9, 14], "900 K": [0.014, 0.14, 1.4, 11]}, "c": {"300 K": [0.019, 0.19, 1.8, 11], "600 K": [0.012, 0.12, 1.2, 7.9], "900 K": [0.0083, 0.083, 0.8, 6.0]}}, "fermi_level_above_the_conduction_band_bottom_eV": {"300 K": [-0.12, -0.06, 0.01, 0.13], "600 K": [-0.3, -0.18, -0.05, 0.1], "900 K": [-0.5, -0.33, -0.14, 0.06]}, "conductivity_mass_in_electron_masses": {"300 K": [1.1, 1.1, 1.2, 1.8], "600 K": [1.6, 1.6, 1.7, 2.3], "900 K": [2.3, 2.3, 2.4, 3.0]}, "seebeck_mass_in_electron_masses": {"300 K": [2.2, 2.2, 2.2, 1.9], "600 K": [2.1, 2.1, 2.1, 1.9], "900 K": [2.0, 2.0, 2.0, 1.8]}, "highest_power_factor_over_relaxation_time_1e10_W_per_m_K2_s": {"300 K": 11, "600 K": 18, "900 K": 20}, "doping_at_that_power_factor_per_cm3": {"300 K": 2e+20, "600 K": 4e+20, "900 K": 5e+20}, "seebeck_coefficient_at_that_power_factor_microvolt_per_K": {"300 K": -158, "600 K": -182, "900 K": -188}, "gap_of_these_bands_eV": 2.87}, "ground_state": {"method": "r²SCAN", "program": "dft", "energy_above_hull_meV_per_atom": 92, "magnetic_order": "none"}, "notes_on_the_results": {"notes": ["The bands have a gap of 2.87 eV, against a gap of 3.54 eV without spin–orbit coupling.", "Within 0.3 eV of their bottom, the conduction bands have minima at a point near k = (0.15, 0.33, 1.07) (6 valleys, in one spin–orbit branch). Here k is in the reciprocal axes of the conventional cell. Valleys with a barrier of under 15 meV between them count as one. Where the coupling parts the spins, a valley that is named for a point may lie beside it.", "The remaining notes are on the crystal's structure and ground state.", "The crystal's relaxation moved far from the starting structure.", "Without spin–orbit coupling, a wide gap in r²SCAN of an oxide of Bi is typically within about 10% of the measured edge of absorption."]}, "run_times": {"this_property": ["r²SCAN+SOC single point with band energies, 3 runs (10 atoms, 4×4×4 k-mesh): from 7 s (bands at 21 k-points) to 42 s (bands at 163 k-points) on 16 vCPUs, summing to 60 s.", "BoltzTraP2, band interpolation and Boltzmann transport (10 atoms, 12 bands, 188 irreducible k-points): 7 s on 4 vCPUs (Intel Xeon).", "BoltzTraP2, band interpolation and search for valleys (10 atoms, 12 bands, 188 irreducible k-points): 3 s on 4 vCPUs (Intel Xeon).", "Together these used 17 vCPU-minutes."]}}